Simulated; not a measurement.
{"material": "amorphous Hf₀.₆Nb₀.₄O₂.₂ on 4H-SiC", "family": "amorphous insulators on GaN and silicon carbide", "design": {"channel": "4H-SiC", "host": "Hf", "guest": "Nb", "share": 0.4, "nitrogen": 0}, "what": "one periodic stack of amorphous Hf₀.₆Nb₀.₄O₂.₂ and 4H-SiC(0001), with two interfaces", "formula": "Hf18Nb12C120H24O78Si120", "method": "Quenched from the melt with the learned potential PET-MAD, and partly relaxed in r²SCAN with the channel's inner planes held. The barriers use this stack's line-up, HSE06 edges for the channel, and dielectric-dependent PBE0 edges for the vibrating glass. The channel is two mirrored halves, whose backs are capped with hydrogen and face each other across a gap.", "check_against_measurements": {"summary": "Barriers for holes were compared with 18 photoemission values from three groups, mostly of simple oxides on GaN. A change of insulator within one group's values was 0.63 eV off, against 1.03 eV for predicting no change, but among the metal oxides alone it was hardly better than predicting no change. Barriers for electrons failed the same check (1.6 eV off, no better than no change), and oxynitrides, the interface's own dipole and the other properties are unchecked.", "properties": {"barrier for holes": {"bar": "missed, with an error in a change of 0.63 eV, where 0.5 was allowed and predicting no change gives 1.03", "least_change_taken_as_resolved": "0.65 eV"}}, "failed": {"barrier for electrons": "an error in a change of 1.63 eV, against a bar of 0.50 and 1.60 for predicting no change"}}, "known_limit": "Against 12 measured cases on GaN and SiC, ten of this method's conduction edges were within about 0.8 eV, as often high as low. MgO's was about 3 eV too low, and that of an oxide of Al and Ti 1.5 eV too high. So a change in the barrier for electrons between insulators was no better than predicting none.", "caveats": ["By our own rule, a cell is partly crystallised if its cations' strongest Bragg peak is over half a perfect crystal's. Glassy ones have 0.15 to 0.4 of it, and some lie between.", "The hybrid's gaps of these glasses can miss those of real films by about 2 eV either way. Silica's is 9.9 eV against a measured 8.9 (Afanas'ev and Stesmans, 2000), and MgO's barriers on GaN are 2.3 eV for holes and 0.1 for electrons, against a measured 1.2 and 2.8 (Supardan and colleagues, 2019)."], "against_photoemission": "This very pair wasn't compared. In the check's HfO₂ on 4H-SiC, the insulator's conduction edge over the channel's valence edge is 0.23 eV above one group's measured value, and the barrier for holes is 0.57 eV above one group's measured value. This design may miss by another amount.", "quench_ps": 13.8, "partly_crystallised": false, "strongest_bragg_peak_of_the_cations": 0.318, "barriers_ev": {"electrons": -0.045, "holes": 2.426}, "r2scan_gap_at_one_k_point_ev": 1.425, "largest_force_left_ev_angstrom": 0.483, "structure_from_learned_potential": {"lattice_angstrom": [[9.228, 5.328, 0.0], [-9.228, 5.328, 0.0], [0.0, 0.0, 46.365]], "sites_fractional": [["Si", 0.0007, 0.5018, 0.5918], ["Si", 0.1664, 0.8404, 0.5914], ["Si", 0.9963, 0.9994, 0.5901], ["Si", 0.1659, 0.3383, 0.5915], ["Si", 0.3309, 0.6678, 0.591], ["Si", 0.3375, 0.1722, 0.5911], ["Si", 0.4993, 0.5021, 0.5914], ["Si", 0.6609, 0.8349, 0.5904], ["Si", 0.4962, 0.0007, 0.5917], ["Si", 0.6663, 0.3373, 0.5915], ["Si", 0.835, 0.6698, 0.5917], ["Si", 0.8351, 0.1739, 0.5913], ["C", 0.1652, 0.6709, 0.5784], ["C", 0.3333, 0.0037, 0.5774], ["C", 0.1665, 0.169, 0.5788], ["C", 0.3331, 0.5024, 0.5776], ["C", 0.4969, 0.8354, 0.5771], ["C", 0.5006, 0.3371, 0.5768], ["C", 0.6669, 0.67, 0.5783], ["C", 0.8304, 0.003, 0.5778], ["C", 0.6652, 0.1681, 0.5786], ["C", 0.8344, 0.5027, 0.5781], ["C", 0.9996, 0.8355, 0.5768], ["C", 0.9999, 0.3366, 0.577], ["Si", 0.1661, 0.6673, 0.5372], ["Si", 0.3334, 0.0006, 0.5368], ["Si", 0.1669, 0.1672, 0.5373], ["Si", 0.3332, 0.5002, 0.537], ["Si", 0.4993, 0.8337, 0.5367], ["Si", 0.5001, 0.3339, 0.5367], ["Si", 0.6667, 0.6671, 0.5371], ["Si", 0.8326, 0.0006, 0.5368], ["Si", 0.6662, 0.1668, 0.5373], ["Si", 0.8336, 0.5004, 0.5372], ["Si", 0.0, 0.8334, 0.5366], ["Si", 0.9998, 0.3339, 0.5367], ["C", 0.1667, 0.5, 0.5233], ["C", 0.3333, 0.8333, 0.5233], ["C", 0.1667, 1.0, 0.5233], ["C", 0.3333, 0.3333, 0.5233], ["C", 0.5, 0.6667, 0.5233], ["C", 0.5, 0.1667, 0.5233], ["C", 0.6667, 0.5, 0.5233], ["C", 0.8333, 0.8333, 0.5233], ["C", 0.6667, 1.0, 0.5233], ["C", 0.8333, 0.3333, 0.5233], ["C", 0.0, 0.6667, 0.5233], ["C", 0.0, 0.1667, 0.5233], ["Si", 0.1667, 0.5, 0.4824], ["Si", 0.3333, 0.8333, 0.4824], ["Si", 0.1667, 1.0, 0.4824], ["Si", 0.3333, 0.3333, 0.4824], ["Si", 0.5, 0.6667, 0.4824], ["Si", 0.5, 0.1667, 0.4824], ["Si", 0.6667, 0.5, 0.4824], ["Si", 0.8333, 0.8333, 0.4824], ["Si", 0.6667, 1.0, 0.4824], ["Si", 0.8333, 0.3333, 0.4824], ["Si", 0.0, 0.6667, 0.4824], ["Si", 0.0, 0.1667, 0.4824], ["C", 0.1667, 0.6667, 0.4688], ["C", 0.3333, 0.0, 0.4688], ["C", 0.1667, 0.1667, 0.4688], ["C", 0.3333, 0.5, 0.4688], ["C", 0.5, 0.8333, 0.4688], ["C", 0.5, 0.3333, 0.4688], ["C", 0.6667, 0.6667, 0.4688], ["C", 0.8333, 0.0, 0.4688], ["C", 0.6667, 0.1667, 0.4688], ["C", 0.8333, 0.5, 0.4688], ["C", 0.0, 0.8333, 0.4688], ["C", 0.0, 0.3333, 0.4688], ["Si", 0.1667, 0.6667, 0.4281], ["Si", 0.3333, 0.0, 0.4281], ["Si", 0.1667, 0.1667, 0.4281], ["Si", 0.3333, 0.5, 0.4281], ["Si", 0.5, 0.8333, 0.4281], ["Si", 0.5, 0.3333, 0.4281], ["Si", 0.6667, 0.6667, 0.4281], ["Si", 0.8333, 0.0, 0.4281], ["Si", 0.6667, 0.1667, 0.4281], ["Si", 0.8333, 0.5, 0.4281], ["Si", 0.0, 0.8333, 0.4281], ["Si", 0.0, 0.3333, 0.4281], ["C", 1.0, 0.5, 0.4147], ["C", 0.1667, 0.8333, 0.4147], ["C", 0.0, 0.0, 0.4147], ["C", 0.1667, 0.3333, 0.4147], ["C", 0.3333, 0.6667, 0.4147], ["C", 0.3333, 0.1667, 0.4147], ["C", 0.5, 0.5, 0.4147], ["C", 0.6667, 0.8333, 0.4147], ["C", 0.5, 1.0, 0.4147], ["C", 0.6667, 0.3333, 0.4147], ["C", 0.8333, 0.6667, 0.4147], ["C", 0.8333, 0.1667, 0.4147], ["Si", 1.0, 0.5, 0.3738], ["Si", 0.1667, 0.8333, 0.3738], ["Si", 0.0, 0.0, 0.3738], ["Si", 0.1667, 0.3333, 0.3738], ["Si", 0.3333, 0.6667, 0.3738], ["Si", 0.3333, 0.1667, 0.3738], ["Si", 0.5, 0.5, 0.3738], ["Si", 0.6667, 0.8333, 0.3738], ["Si", 0.5, 1.0, 0.3738], ["Si", 0.6667, 0.3333, 0.3738], ["Si", 0.8333, 0.6667, 0.3738], ["Si", 0.8333, 0.1667, 0.3738], ["C", 0.1667, 0.6667, 0.3602], ["C", 0.3333, 0.0, 0.3602], ["C", 0.1667, 0.1667, 0.3602], ["C", 0.3333, 0.5, 0.3602], ["C", 0.5, 0.8333, 0.3602], ["C", 0.5, 0.3333, 0.3602], ["C", 0.6667, 0.6667, 0.3602], ["C", 0.8333, 0.0, 0.3602], ["C", 0.6667, 0.1667, 0.3602], ["C", 0.8333, 0.5, 0.3602], ["C", 0.0, 0.8333, 0.3602], ["C", 0.0, 0.3333, 0.3602], ["H", 0.1667, 0.6667, 0.3372], ["H", 0.3333, 0.0, 0.3372], ["H", 0.1667, 0.1667, 0.3372], ["H", 0.3333, 0.5, 0.3372], ["H", 0.5, 0.8333, 0.3372], ["H", 0.5, 0.3333, 0.3372], ["H", 0.6667, 0.6667, 0.3372], ["H", 0.8333, 0.0, 0.3372], ["H", 0.6667, 0.1667, 0.3372], ["H", 0.8333, 0.5, 0.3372], ["H", 0.0, 0.8333, 0.3372], ["H", 0.0, 0.3333, 0.3372], ["Si", 0.0014, 0.5067, 0.0011], ["Si", 0.1692, 0.8393, 0.9967], ["Si", 0.9969, 0.0079, 0.9986], ["Si", 0.1647, 0.3352, 0.0011], ["Si", 0.3331, 0.6681, 0.0028], ["Si", 0.3314, 0.1651, 0.998], ["Si", 0.498, 0.5038, 0.0006], ["Si", 0.6625, 0.832, 0.0004], ["Si", 0.5019, 0.9986, 0.9999], ["Si", 0.6663, 0.3341, 0.9994], ["Si", 0.8244, 0.6618, 0.9999], ["Si", 0.8353, 0.1728, 0.9984], ["C", 0.1676, 0.6733, 0.0134], ["C", 0.3346, 0.0017, 0.0125], ["C", 0.167, 0.1679, 0.0132], ["C", 0.3313, 0.5001, 0.0146], ["C", 0.4995, 0.8341, 0.015], ["C", 0.498, 0.3344, 0.012], ["C", 0.6638, 0.6677, 0.0146], ["C", 0.8296, 0.0027, 0.0127], ["C", 0.6671, 0.1676, 0.0128], ["C", 0.8317, 0.5008, 0.0143], ["C", 0.9976, 0.8354, 0.0104], ["C", 0.9992, 0.3363, 0.0139], ["Si", 0.1668, 0.6686, 0.0542], ["Si", 0.3334, 0.0002, 0.0536], ["Si", 0.1669, 0.1665, 0.054], ["Si", 0.3331, 0.4997, 0.0549], ["Si", 0.5003, 0.8338, 0.0549], ["Si", 0.4995, 0.3332, 0.0536], ["Si", 0.6663, 0.6668, 0.0546], ["Si", 0.8326, 0.0008, 0.0538], ["Si", 0.6671, 0.1667, 0.0538], ["Si", 0.8328, 0.5, 0.0544], ["Si", 0.9998, 0.8339, 0.0529], ["Si", 0.9993, 0.3334, 0.0543], ["C", 0.1667, 0.5, 0.0678], ["C", 0.3333, 0.8333, 0.0678], ["C", 0.1667, 1.0, 0.0678], ["C", 0.3333, 0.3333, 0.0678], ["C", 0.5, 0.6667, 0.0678], ["C", 0.5, 0.1667, 0.0678], ["C", 0.6667, 0.5, 0.0678], ["C", 0.8333, 0.8333, 0.0678], ["C", 0.6667, 1.0, 0.0678], ["C", 0.8333, 0.3333, 0.0678], ["C", 0.0, 0.6667, 0.0678], ["C", 0.0, 0.1667, 0.0678], ["Si", 0.1667, 0.5, 0.1086], ["Si", 0.3333, 0.8333, 0.1086], ["Si", 0.1667, 1.0, 0.1086], ["Si", 0.3333, 0.3333, 0.1086], ["Si", 0.5, 0.6667, 0.1086], ["Si", 0.5, 0.1667, 0.1086], ["Si", 0.6667, 0.5, 0.1086], ["Si", 0.8333, 0.8333, 0.1086], ["Si", 0.6667, 1.0, 0.1086], ["Si", 0.8333, 0.3333, 0.1086], ["Si", 0.0, 0.6667, 0.1086], ["Si", 0.0, 0.1667, 0.1086], ["C", 0.1667, 0.6667, 0.1222], ["C", 0.3333, 0.0, 0.1222], ["C", 0.1667, 0.1667, 0.1222], ["C", 0.3333, 0.5, 0.1222], ["C", 0.5, 0.8333, 0.1222], ["C", 0.5, 0.3333, 0.1222], ["C", 0.6667, 0.6667, 0.1222], ["C", 0.8333, 0.0, 0.1222], ["C", 0.6667, 0.1667, 0.1222], ["C", 0.8333, 0.5, 0.1222], ["C", 0.0, 0.8333, 0.1222], ["C", 0.0, 0.3333, 0.1222], ["Si", 0.1667, 0.6667, 0.1629], ["Si", 0.3333, 0.0, 0.1629], ["Si", 0.1667, 0.1667, 0.1629], ["Si", 0.3333, 0.5, 0.1629], ["Si", 0.5, 0.8333, 0.1629], ["Si", 0.5, 0.3333, 0.1629], ["Si", 0.6667, 0.6667, 0.1629], ["Si", 0.8333, 0.0, 0.1629], ["Si", 0.6667, 0.1667, 0.1629], ["Si", 0.8333, 0.5, 0.1629], ["Si", 0.0, 0.8333, 0.1629], ["Si", 0.0, 0.3333, 0.1629], ["C", 1.0, 0.5, 0.1764], ["C", 0.1667, 0.8333, 0.1764], ["C", 0.0, 0.0, 0.1764], ["C", 0.1667, 0.3333, 0.1764], ["C", 0.3333, 0.6667, 0.1764], ["C", 0.3333, 0.1667, 0.1764], ["C", 0.5, 0.5, 0.1764], ["C", 0.6667, 0.8333, 0.1764], ["C", 0.5, 1.0, 0.1764], ["C", 0.6667, 0.3333, 0.1764], ["C", 0.8333, 0.6667, 0.1764], ["C", 0.8333, 0.1667, 0.1764], ["Si", 1.0, 0.5, 0.2172], ["Si", 0.1667, 0.8333, 0.2172], ["Si", 0.0, 0.0, 0.2172], ["Si", 0.1667, 0.3333, 0.2172], ["Si", 0.3333, 0.6667, 0.2172], ["Si", 0.3333, 0.1667, 0.2172], ["Si", 0.5, 0.5, 0.2172], ["Si", 0.6667, 0.8333, 0.2172], ["Si", 0.5, 1.0, 0.2172], ["Si", 0.6667, 0.3333, 0.2172], ["Si", 0.8333, 0.6667, 0.2172], ["Si", 0.8333, 0.1667, 0.2172], ["C", 0.1667, 0.6667, 0.2308], ["C", 0.3333, 0.0, 0.2308], ["C", 0.1667, 0.1667, 0.2308], ["C", 0.3333, 0.5, 0.2308], ["C", 0.5, 0.8333, 0.2308], ["C", 0.5, 0.3333, 0.2308], ["C", 0.6667, 0.6667, 0.2308], ["C", 0.8333, 0.0, 0.2308], ["C", 0.6667, 0.1667, 0.2308], ["C", 0.8333, 0.5, 0.2308], ["C", 0.0, 0.8333, 0.2308], ["C", 0.0, 0.3333, 0.2308], ["H", 0.1667, 0.6667, 0.2539], ["H", 0.3333, 0.0, 0.2539], ["H", 0.1667, 0.1667, 0.2539], ["H", 0.3333, 0.5, 0.2539], ["H", 0.5, 0.8333, 0.2539], ["H", 0.5, 0.3333, 0.2539], ["H", 0.6667, 0.6667, 0.2539], ["H", 0.8333, 0.0, 0.2539], ["H", 0.6667, 0.1667, 0.2539], ["H", 0.8333, 0.5, 0.2539], ["H", 0.0, 0.8333, 0.2539], ["H", 0.0, 0.3333, 0.2539], ["O", 0.1907, 0.1749, 0.7838], ["O", 0.0018, 0.5182, 0.9664], ["Nb", 0.6649, 0.6518, 0.9353], ["Nb", 0.4638, 0.8093, 0.9399], ["Hf", 0.464, 0.8018, 0.6555], ["Hf", 0.1962, 0.6886, 0.8921], ["O", 0.4365, 0.7006, 0.8085], ["Hf", 0.4023, 0.6225, 0.7242], ["O", 0.7354, 0.4289, 0.8543], ["O", 0.2513, 0.4252, 0.748], ["O", 0.8766, 0.0516, 0.9038], ["Hf", 0.9898, 0.8287, 0.6544], ["O", 0.486, 0.4667, 0.9132], ["O", 0.6992, 0.9194, 0.8425], ["O", 0.6026, 0.7966, 0.7364], ["O", 0.8483, 0.1819, 0.6273], ["O", 0.3604, 0.717, 0.8606], ["O", 0.4454, 0.3638, 0.7964], ["O", 0.8515, 0.6819, 0.6266], ["O", 0.9923, 0.0467, 0.9648], ["Nb", 0.0234, 0.3595, 0.6549], ["O", 0.4905, 0.516, 0.965], ["O", 0.0851, 0.107, 0.8435], ["O", 0.1712, 0.0339, 0.6727], ["O", 0.0799, 0.5584, 0.8566], ["O", 0.9538, 0.1313, 0.7194], ["O", 0.9972, 0.1656, 0.6663], ["O", 0.3718, 0.8795, 0.9157], ["O", 0.9644, 0.3246, 0.9136], ["O", 0.3593, 0.1796, 0.6265], ["Hf", 0.2206, 0.5844, 0.8248], ["O", 0.3352, 0.6723, 0.6259], ["O", 0.4466, 0.6594, 0.6841], ["Hf", 0.3145, 0.4525, 0.935], ["O", 0.779, 0.6279, 0.9659], ["O", 0.1793, 0.2761, 0.9136], ["Hf", 0.2657, 0.2536, 0.8265], ["O", 0.8834, 0.2251, 0.8555], ["O", 0.5019, 0.4957, 0.6263], ["O", 0.4877, 0.1745, 0.6745], ["O", 0.8979, 0.8411, 0.8694], ["O", 0.9792, 0.5821, 0.9056], ["O", 0.2822, 0.6017, 0.9173], ["Hf", 0.0896, 0.4763, 0.7534], ["O", 0.9729, 0.9789, 0.6252], ["Nb", 0.0004, 0.1659, 0.9322], ["O", 0.5235, 0.5336, 0.7432], ["O", 0.8334, 0.6416, 0.7319], ["O", 0.5081, 0.9754, 0.9648], ["O", 0.7161, 0.3176, 0.9042], ["O", 0.1675, 0.8654, 0.6269], ["O", 0.5835, 0.5972, 0.8463], ["O", 0.8465, 0.821, 0.9288], ["O", 0.6906, 0.4885, 0.6825], ["O", 0.1535, 0.8499, 0.8932], ["Hf", 0.3774, 0.3287, 0.7559], ["O", 0.1643, 0.3408, 0.9659], ["O", 0.157, 0.3988, 0.6862], ["Nb", 0.6965, 0.2832, 0.7569], ["O", 0.6942, 0.3306, 0.7942], ["O", 0.5346, 0.2793, 0.7428], ["Hf", 0.8508, 0.3793, 0.9403], ["O", 0.11, 0.5674, 0.7901], ["Nb", 0.5361, 0.7392, 0.8427], ["Hf", 0.5329, 0.3689, 0.6534], ["O", 0.9777, 0.2564, 0.7712], ["Hf", 0.7241, 0.7009, 0.7557], ["Nb", 0.3416, 0.0232, 0.6566], ["O", 0.8774, 0.422, 0.7383], ["O", 0.4771, 0.9859, 0.6273], ["Hf", 0.8959, 0.047, 0.8611], ["O", 0.7417, 0.589, 0.904], ["O", 0.1856, 0.8585, 0.9615], ["Hf", 0.8855, 0.3882, 0.8746], ["O", 0.5671, 0.75, 0.9157], ["O", 0.8572, 0.8721, 0.6772], ["O", 0.0042, 0.6915, 0.6823], ["O", 0.1013, 0.0081, 0.9192], ["O", 0.2337, 0.6468, 0.7322], ["O", 0.3233, 0.1502, 0.9626], ["O", 0.6763, 0.3288, 0.9647], ["Nb", 0.1692, 0.216, 0.6906], ["O", 0.6472, 0.8442, 0.6264], ["Nb", 0.2696, 0.0156, 0.9291], ["Nb", 0.86, 0.5334, 0.7002], ["O", 0.7256, 0.6267, 0.7936], ["Hf", 0.736, 0.9932, 0.7207], ["Nb", 0.9437, 0.7758, 0.9007], ["O", 0.2306, 0.4128, 0.8296], ["Nb", 0.0264, 0.1258, 0.7581], ["O", 0.6628, 0.9746, 0.6806], ["O", 0.6746, 0.1032, 0.7455], ["O", 0.4103, 0.1659, 0.9063], ["O", 0.6624, 0.3433, 0.6262], ["O", 0.3574, 0.3282, 0.6816], ["O", 0.3421, 0.665, 0.9673], ["Hf", 0.6308, 0.4603, 0.8212], ["O", 0.8657, 0.9353, 0.76], ["O", 0.0086, 0.4894, 0.6271], ["O", 0.8997, 0.3921, 0.6812], ["O", 0.855, 0.2004, 0.9624], ["Hf", 0.5608, 0.3585, 0.8892], ["O", 0.3427, 0.87, 0.6754], ["O", 0.4475, 0.3073, 0.8505], ["Hf", 0.8175, 0.9942, 0.651], ["O", 0.1568, 0.3486, 0.6263], ["O", 0.2013, 0.1707, 0.7299], ["O", 0.6426, 0.814, 0.9653]]}, "structure_after_r2scan": {"lattice_angstrom": [[9.228, 5.328, 0.0], [-9.228, 5.328, 0.0], [0.0, 0.0, 46.365]], "sites_fractional": [["Si", 0.0027, 0.4992, 0.5922], ["Si", 0.1654, 0.8364, 0.5915], ["Si", 0.9964, 0.9959, 0.5905], ["Si", 0.1668, 0.3346, 0.5907], ["Si", 0.3326, 0.6662, 0.5908], ["Si", 0.3365, 0.1688, 0.5911], ["Si", 0.4984, 0.4986, 0.5914], ["Si", 0.663, 0.8338, 0.5903], ["Si", 0.4967, 0.9982, 0.5912], ["Si", 0.6656, 0.3345, 0.5917], ["Si", 0.8339, 0.6664, 0.5917], ["Si", 0.8364, 0.1712, 0.591], ["C", 0.166, 0.6687, 0.5786], ["C", 0.3326, 0.0006, 0.5776], ["C", 0.1659, 0.1653, 0.5788], ["C", 0.3333, 0.5001, 0.5774], ["C", 0.4984, 0.8337, 0.577], ["C", 0.5002, 0.3341, 0.577], ["C", 0.6665, 0.6674, 0.5785], ["C", 0.832, 0.001, 0.5777], ["C", 0.666, 0.1664, 0.5789], ["C", 0.8348, 0.4997, 0.5787], ["C", 0.999, 0.8324, 0.5772], ["C", 0.0008, 0.3344, 0.577], ["Si", 0.1661, 0.667, 0.5372], ["Si", 0.3331, 1.0, 0.5368], ["Si", 0.1667, 0.1663, 0.5372], ["Si", 0.3334, 0.4999, 0.5368], ["Si", 0.4996, 0.8334, 0.5366], ["Si", 0.5, 0.3334, 0.5367], ["Si", 0.6666, 0.6666, 0.5372], ["Si", 0.8329, 0.0002, 0.5367], ["Si", 0.6664, 0.1665, 0.5373], ["Si", 0.8338, 0.4999, 0.5374], ["Si", 0.9999, 0.8329, 0.5367], ["Si", 1.0, 0.3337, 0.5366], ["C", 0.1667, 0.5, 0.5233], ["C", 0.3333, 0.8333, 0.5233], ["C", 0.1667, 1.0, 0.5233], ["C", 0.3333, 0.3333, 0.5233], ["C", 0.5, 0.6667, 0.5233], ["C", 0.5, 0.1667, 0.5233], ["C", 0.6667, 0.5, 0.5233], ["C", 0.8333, 0.8333, 0.5233], ["C", 0.6667, 1.0, 0.5233], ["C", 0.8333, 0.3333, 0.5233], ["C", 0.0, 0.6667, 0.5233], ["C", 0.0, 0.1667, 0.5233], ["Si", 0.1667, 0.5, 0.4824], ["Si", 0.3333, 0.8333, 0.4824], ["Si", 0.1667, 1.0, 0.4824], ["Si", 0.3333, 0.3333, 0.4824], ["Si", 0.5, 0.6667, 0.4824], ["Si", 0.5, 0.1667, 0.4824], ["Si", 0.6667, 0.5, 0.4824], ["Si", 0.8333, 0.8333, 0.4824], ["Si", 0.6667, 1.0, 0.4824], ["Si", 0.8333, 0.3333, 0.4824], ["Si", 0.0, 0.6667, 0.4824], ["Si", 0.0, 0.1667, 0.4824], ["C", 0.1667, 0.6667, 0.4688], ["C", 0.3333, 0.0, 0.4688], ["C", 0.1667, 0.1667, 0.4688], ["C", 0.3333, 0.5, 0.4688], ["C", 0.5, 0.8333, 0.4688], ["C", 0.5, 0.3333, 0.4688], ["C", 0.6667, 0.6667, 0.4688], ["C", 0.8333, 0.0, 0.4688], ["C", 0.6667, 0.1667, 0.4688], ["C", 0.8333, 0.5, 0.4688], ["C", 0.0, 0.8333, 0.4688], ["C", 0.0, 0.3333, 0.4688], ["Si", 0.1667, 0.6667, 0.4281], ["Si", 0.3333, 0.0, 0.4281], ["Si", 0.1667, 0.1667, 0.4281], ["Si", 0.3333, 0.5, 0.4281], ["Si", 0.5, 0.8333, 0.4281], ["Si", 0.5, 0.3333, 0.4281], ["Si", 0.6667, 0.6667, 0.4281], ["Si", 0.8333, 0.0, 0.4281], ["Si", 0.6667, 0.1667, 0.4281], ["Si", 0.8333, 0.5, 0.4281], ["Si", 0.0, 0.8333, 0.4281], ["Si", 0.0, 0.3333, 0.4281], ["C", 1.0, 0.5, 0.4147], ["C", 0.1667, 0.8333, 0.4147], ["C", 0.0, 0.0, 0.4147], ["C", 0.1667, 0.3333, 0.4147], ["C", 0.3333, 0.6667, 0.4147], ["C", 0.3333, 0.1667, 0.4147], ["C", 0.5, 0.5, 0.4147], ["C", 0.6667, 0.8333, 0.4147], ["C", 0.5, 1.0, 0.4147], ["C", 0.6667, 0.3333, 0.4147], ["C", 0.8333, 0.6667, 0.4147], ["C", 0.8333, 0.1667, 0.4147], ["Si", 1.0, 0.5, 0.3738], ["Si", 0.1667, 0.8333, 0.3738], ["Si", 0.0, 0.0, 0.3738], ["Si", 0.1667, 0.3333, 0.3738], ["Si", 0.3333, 0.6667, 0.3738], ["Si", 0.3333, 0.1667, 0.3738], ["Si", 0.5, 0.5, 0.3738], ["Si", 0.6667, 0.8333, 0.3738], ["Si", 0.5, 1.0, 0.3738], ["Si", 0.6667, 0.3333, 0.3738], ["Si", 0.8333, 0.6667, 0.3738], ["Si", 0.8333, 0.1667, 0.3738], ["C", 0.1667, 0.6667, 0.3602], ["C", 0.3333, 0.0, 0.3602], ["C", 0.1667, 0.1667, 0.3602], ["C", 0.3333, 0.5, 0.3602], ["C", 0.5, 0.8333, 0.3602], ["C", 0.5, 0.3333, 0.3602], ["C", 0.6667, 0.6667, 0.3602], ["C", 0.8333, 0.0, 0.3602], ["C", 0.6667, 0.1667, 0.3602], ["C", 0.8333, 0.5, 0.3602], ["C", 0.0, 0.8333, 0.3602], ["C", 0.0, 0.3333, 0.3602], ["H", 0.1667, 0.6667, 0.3372], ["H", 0.3333, 0.0, 0.3372], ["H", 0.1667, 0.1667, 0.3372], ["H", 0.3333, 0.5, 0.3372], ["H", 0.5, 0.8333, 0.3372], ["H", 0.5, 0.3333, 0.3372], ["H", 0.6667, 0.6667, 0.3372], ["H", 0.8333, 0.0, 0.3372], ["H", 0.6667, 0.1667, 0.3372], ["H", 0.8333, 0.5, 0.3372], ["H", 0.0, 0.8333, 0.3372], ["H", 0.0, 0.3333, 0.3372], ["Si", 0.0021, 0.5032, 0.001], ["Si", 0.1698, 0.8341, 0.9994], ["Si", 0.9994, 0.0019, 0.999], ["Si", 0.1667, 0.3326, 0.0005], ["Si", 0.3329, 0.6656, 0.0031], ["Si", 0.3334, 0.1626, 0.999], ["Si", 0.5005, 0.502, 0.9999], ["Si", 0.6633, 0.834, 0.0007], ["Si", 0.4979, 0.9947, 0.9987], ["Si", 0.67, 0.3328, 0.9985], ["Si", 0.827, 0.6607, 0.0005], ["Si", 0.8371, 0.1696, 0.9987], ["C", 0.1673, 0.668, 0.0143], ["C", 0.3354, 1.0, 0.0136], ["C", 0.1679, 0.1656, 0.0131], ["C", 0.3331, 0.4979, 0.0141], ["C", 0.499, 0.8334, 0.0148], ["C", 0.5013, 0.3333, 0.0117], ["C", 0.6649, 0.668, 0.014], ["C", 0.833, 0.0012, 0.0127], ["C", 0.6666, 0.1637, 0.0118], ["C", 0.833, 0.4986, 0.0142], ["C", 0.9984, 0.8322, 0.0114], ["C", 0.001, 0.334, 0.0136], ["Si", 0.1665, 0.6672, 0.0546], ["Si", 0.3341, 0.0002, 0.054], ["Si", 0.167, 0.1662, 0.054], ["Si", 0.3332, 0.4991, 0.0546], ["Si", 0.5, 0.834, 0.0548], ["Si", 0.5003, 0.3332, 0.0535], ["Si", 0.666, 0.6668, 0.0544], ["Si", 0.8332, 0.0005, 0.0539], ["Si", 0.6665, 0.1658, 0.0534], ["Si", 0.8329, 0.4994, 0.0543], ["Si", 0.9997, 0.8332, 0.0534], ["Si", 0.9998, 0.3331, 0.0542], ["C", 0.1667, 0.5, 0.0678], ["C", 0.3333, 0.8333, 0.0678], ["C", 0.1667, 1.0, 0.0678], ["C", 0.3333, 0.3333, 0.0678], ["C", 0.5, 0.6667, 0.0678], ["C", 0.5, 0.1667, 0.0678], ["C", 0.6667, 0.5, 0.0678], ["C", 0.8333, 0.8333, 0.0678], ["C", 0.6667, 1.0, 0.0678], ["C", 0.8333, 0.3333, 0.0678], ["C", 0.0, 0.6667, 0.0678], ["C", 0.0, 0.1667, 0.0678], ["Si", 0.1667, 0.5, 0.1086], ["Si", 0.3333, 0.8333, 0.1086], ["Si", 0.1667, 1.0, 0.1086], ["Si", 0.3333, 0.3333, 0.1086], ["Si", 0.5, 0.6667, 0.1086], ["Si", 0.5, 0.1667, 0.1086], ["Si", 0.6667, 0.5, 0.1086], ["Si", 0.8333, 0.8333, 0.1086], ["Si", 0.6667, 1.0, 0.1086], ["Si", 0.8333, 0.3333, 0.1086], ["Si", 0.0, 0.6667, 0.1086], ["Si", 0.0, 0.1667, 0.1086], ["C", 0.1667, 0.6667, 0.1222], ["C", 0.3333, 0.0, 0.1222], ["C", 0.1667, 0.1667, 0.1222], ["C", 0.3333, 0.5, 0.1222], ["C", 0.5, 0.8333, 0.1222], ["C", 0.5, 0.3333, 0.1222], ["C", 0.6667, 0.6667, 0.1222], ["C", 0.8333, 0.0, 0.1222], ["C", 0.6667, 0.1667, 0.1222], ["C", 0.8333, 0.5, 0.1222], ["C", 0.0, 0.8333, 0.1222], ["C", 0.0, 0.3333, 0.1222], ["Si", 0.1667, 0.6667, 0.1629], ["Si", 0.3333, 0.0, 0.1629], ["Si", 0.1667, 0.1667, 0.1629], ["Si", 0.3333, 0.5, 0.1629], ["Si", 0.5, 0.8333, 0.1629], ["Si", 0.5, 0.3333, 0.1629], ["Si", 0.6667, 0.6667, 0.1629], ["Si", 0.8333, 0.0, 0.1629], ["Si", 0.6667, 0.1667, 0.1629], ["Si", 0.8333, 0.5, 0.1629], ["Si", 0.0, 0.8333, 0.1629], ["Si", 0.0, 0.3333, 0.1629], ["C", 1.0, 0.5, 0.1764], ["C", 0.1667, 0.8333, 0.1764], ["C", 0.0, 0.0, 0.1764], ["C", 0.1667, 0.3333, 0.1764], ["C", 0.3333, 0.6667, 0.1764], ["C", 0.3333, 0.1667, 0.1764], ["C", 0.5, 0.5, 0.1764], ["C", 0.6667, 0.8333, 0.1764], ["C", 0.5, 1.0, 0.1764], ["C", 0.6667, 0.3333, 0.1764], ["C", 0.8333, 0.6667, 0.1764], ["C", 0.8333, 0.1667, 0.1764], ["Si", 1.0, 0.5, 0.2172], ["Si", 0.1667, 0.8333, 0.2172], ["Si", 0.0, 0.0, 0.2172], ["Si", 0.1667, 0.3333, 0.2172], ["Si", 0.3333, 0.6667, 0.2172], ["Si", 0.3333, 0.1667, 0.2172], ["Si", 0.5, 0.5, 0.2172], ["Si", 0.6667, 0.8333, 0.2172], ["Si", 0.5, 1.0, 0.2172], ["Si", 0.6667, 0.3333, 0.2172], ["Si", 0.8333, 0.6667, 0.2172], ["Si", 0.8333, 0.1667, 0.2172], ["C", 0.1667, 0.6667, 0.2308], ["C", 0.3333, 0.0, 0.2308], ["C", 0.1667, 0.1667, 0.2308], ["C", 0.3333, 0.5, 0.2308], ["C", 0.5, 0.8333, 0.2308], ["C", 0.5, 0.3333, 0.2308], ["C", 0.6667, 0.6667, 0.2308], ["C", 0.8333, 0.0, 0.2308], ["C", 0.6667, 0.1667, 0.2308], ["C", 0.8333, 0.5, 0.2308], ["C", 0.0, 0.8333, 0.2308], ["C", 0.0, 0.3333, 0.2308], ["H", 0.1667, 0.6667, 0.2539], ["H", 0.3333, 0.0, 0.2539], ["H", 0.1667, 0.1667, 0.2539], ["H", 0.3333, 0.5, 0.2539], ["H", 0.5, 0.8333, 0.2539], ["H", 0.5, 0.3333, 0.2539], ["H", 0.6667, 0.6667, 0.2539], ["H", 0.8333, 0.0, 0.2539], ["H", 0.6667, 0.1667, 0.2539], ["H", 0.8333, 0.5, 0.2539], ["H", 0.0, 0.8333, 0.2539], ["H", 0.0, 0.3333, 0.2539], ["O", 0.1946, 0.1108, 0.7827], ["O", 0.0038, 0.5091, 0.9662], ["Nb", 0.6904, 0.6322, 0.932], ["Nb", 0.4716, 0.7828, 0.9399], ["Hf", 0.4743, 0.7941, 0.6556], ["Hf", 0.2123, 0.6486, 0.8891], ["O", 0.4525, 0.6357, 0.8074], ["Hf", 0.3894, 0.5287, 0.7143], ["O", 0.7536, 0.3822, 0.8519], ["O", 0.2191, 0.3137, 0.737], ["O", 0.8989, 0.0233, 0.9038], ["Hf", 0.9826, 0.8151, 0.655], ["O", 0.502, 0.4361, 0.9115], ["O", 0.7107, 0.8617, 0.8414], ["O", 0.6027, 0.7223, 0.7297], ["O", 0.8538, 0.1779, 0.6269], ["O", 0.377, 0.6594, 0.8591], ["O", 0.4513, 0.2829, 0.7939], ["O", 0.8472, 0.6757, 0.6269], ["O", 0.9976, 0.0248, 0.9639], ["Nb", 0.0468, 0.3654, 0.6551], ["O", 0.4965, 0.5118, 0.964], ["O", 0.0916, 0.0555, 0.8428], ["O", 0.1707, 0.02, 0.6731], ["O", 0.0974, 0.4926, 0.8565], ["O", 0.969, 0.0885, 0.7192], ["O", 0.0119, 0.1679, 0.669], ["O", 0.3625, 0.8416, 0.9155], ["O", 0.9757, 0.3004, 0.9132], ["O", 0.3548, 0.1721, 0.6267], ["Hf", 0.2366, 0.5214, 0.824], ["O", 0.3408, 0.6711, 0.6256], ["O", 0.4679, 0.6447, 0.6794], ["Hf", 0.3293, 0.414, 0.9337], ["O", 0.7868, 0.6257, 0.9664], ["O", 0.1843, 0.2255, 0.9159], ["Hf", 0.2769, 0.1877, 0.8255], ["O", 0.8856, 0.1694, 0.8549], ["O", 0.4971, 0.4871, 0.6264], ["O", 0.4788, 0.1636, 0.6746], ["O", 0.9019, 0.7914, 0.8675], ["O", 0.0041, 0.5555, 0.9056], ["O", 0.3047, 0.5706, 0.9176], ["Hf", 0.0924, 0.4067, 0.7517], ["O", 0.9723, 0.9725, 0.626], ["Nb", 0.0027, 0.1488, 0.9331], ["O", 0.5013, 0.4607, 0.7434], ["O", 0.8187, 0.5739, 0.734], ["O", 0.4846, 0.969, 0.9626], ["O", 0.7311, 0.282, 0.9029], ["O", 0.1626, 0.8571, 0.6274], ["O", 0.593, 0.5319, 0.8477], ["O", 0.865, 0.7927, 0.9242], ["O", 0.6844, 0.4686, 0.6818], ["O", 0.15, 0.7832, 0.8756], ["Hf", 0.3797, 0.2485, 0.7534], ["O", 0.1703, 0.3316, 0.965], ["O", 0.1767, 0.4239, 0.6849], ["Nb", 0.7106, 0.2189, 0.7545], ["O", 0.707, 0.2687, 0.7917], ["O", 0.545, 0.2147, 0.7408], ["Hf", 0.8607, 0.3675, 0.9395], ["O", 0.1236, 0.4936, 0.7891], ["Nb", 0.5516, 0.6781, 0.8417], ["Hf", 0.5219, 0.3558, 0.6529], ["O", 0.9846, 0.1934, 0.7717], ["Hf", 0.7037, 0.6346, 0.7556], ["Nb", 0.3441, 0.008, 0.6555], ["O", 0.8891, 0.3682, 0.7369], ["O", 0.4775, 0.9826, 0.627], ["Hf", 0.9041, 0.9938, 0.8612], ["O", 0.764, 0.5478, 0.905], ["O", 0.1903, 0.8461, 0.9649], ["Hf", 0.8972, 0.337, 0.873], ["O", 0.5826, 0.7261, 0.9161], ["O", 0.8578, 0.8706, 0.6793], ["O", 0.9888, 0.6712, 0.6827], ["O", 0.1399, 0.9264, 0.9159], ["O", 0.2602, 0.5773, 0.7348], ["O", 0.3306, 0.1469, 0.9634], ["O", 0.6891, 0.3311, 0.9636], ["Nb", 0.1627, 0.1741, 0.6955], ["O", 0.6563, 0.8483, 0.6263], ["Nb", 0.3112, 0.9965, 0.9353], ["Nb", 0.8518, 0.4996, 0.6985], ["O", 0.7107, 0.5661, 0.7938], ["Hf", 0.7455, 0.9204, 0.7171], ["Nb", 0.9763, 0.7392, 0.8968], ["O", 0.2518, 0.3528, 0.8278], ["Nb", 0.0299, 0.0612, 0.7577], ["O", 0.6667, 0.9575, 0.6801], ["O", 0.6964, 0.0421, 0.7434], ["O", 0.4386, 0.1447, 0.9094], ["O", 0.6566, 0.3368, 0.6266], ["O", 0.3544, 0.3234, 0.6881], ["O", 0.3414, 0.6646, 0.9677], ["Hf", 0.6353, 0.3929, 0.8195], ["O", 0.861, 0.8707, 0.756], ["O", 0.0187, 0.4894, 0.6275], ["O", 0.8931, 0.366, 0.6791], ["O", 0.8588, 0.1899, 0.9624], ["Hf", 0.5783, 0.3266, 0.8884], ["O", 0.3452, 0.8576, 0.675], ["O", 0.4604, 0.2488, 0.8493], ["Hf", 0.8262, 0.0035, 0.6507], ["O", 0.1616, 0.3393, 0.6258], ["O", 0.1965, 0.0783, 0.7292], ["O", 0.6423, 0.8313, 0.9655]]}, "definitions": "The barrier for holes is the channel's valence edge less the insulator's, and that for electrons is the insulator's conduction edge less the channel's. By our own rule, the glass's valence edge passes over one filled level for every 20 anions, which in oxides usually puts it 0.2 to 0.7 eV under the highest, and with nitrogen can put it further. Its conduction edge passes over up to as many empty levels that are spread over fewer than ten atoms.", "run_times": ["r²SCAN and HSE06 on the channel's crystal (8 atoms): 8 s on 16 vCPUs (Intel Xeon).", "melt, quench and vibrations of the glass with PET-MAD, 6 runs (96 atoms): 1,964 to 2,461 s each on 4 vCPUs (AMD EPYC).", "r²SCAN relaxation of the glass in the DFT code, 6 runs (96 atoms): 124 to 821 s each on 16 vCPUs (AMD EPYC).", "levels of the glass in the DFT code, once with HSE06 and twice with dielectric-dependent PBE0, 6 runs (96 atoms): 454 to 756 s each on 16 vCPUs (AMD EPYC, Intel Xeon).", "melt and quench of the insulator on the channel with PET-MAD, 10 runs (276 atoms): 1,197 to 3,746 s each on 16 vCPUs (AMD EPYC, Intel Xeon).", "r²SCAN relaxation of the stack in the DFT code, 10 runs (372 atoms): 274 to 1,148 s each on 16 vCPUs (AMD EPYC, Intel Xeon)."]}